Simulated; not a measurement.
{"formula": "HgIn4Te2Se", "space_group": "P2/m", "property": "surface energy and work function", "of": {"face": "(0 0 1)", "terminations": ["half a plane of In, with TeSe at 1.81 Å beneath it as cut", "half a plane of In, with HgTe at 1.83 Å beneath it as cut"]}, "method": {"name": "r²SCAN+rVV10 on a slab", "program": "dft", "known_error": "In our r²SCAN tests, work functions were 0.2 eV too low on average and up to 0.7 (37 faces of 16 crystals), and five elements' mean surface energies within 21% of measurement; compounds' are untested."}, "notes": ["The surface stress is rough: in our test on one face of a metal, it went from 0.8 to 1.9 N/m with the mesh and the thickness.", "The cut leaves half of one plane on each side, and a face that ends in a whole plane can have very different values.", "The slab's two sides differ, so its energy and stress are their means, and any pair of numbers is in the order of the terminations.", "The slab is bare and stoichiometric. A learned potential (PET-OMat) chose its cut and starting positions, from which r²SCAN+rVV10 relaxed it, with its middle held. A reconstruction may have been missed, and no other thickness was tried.", "The values leave out spin–orbit coupling."], "values": {"mean_surface_energy_J_per_m2": 0.53, "work_function_eV": [4.24, 4.17], "mean_tensile_surface_stress_averaged_over_directions_N_per_m": 0.4, "outer_atoms_move_out_from_slab_middle_A": [{"In": -0.05}, {"In": -0.19}]}, "structure": {"cell": {"a": 7.195, "b": 4.292, "c": 7.59, "beta": 109.32}, "sites": [["Hg", "1a", 0, 0, 0], ["In", "2m", 0.2293, 0, 0.745], ["In", "2n", 0.2278, 0.5, 0.2477], ["Te", "1e", 0.5, 0.5, 0], ["Te", "1g", 0.5, 0, 0.5], ["Se", "1f", 0, 0.5, 0.5]], "relaxed_in": "r²SCAN+rVV10", "starting_structure": "a calculated one from the Alexandria database", "slab": {"atoms": 16, "thickness_A": 14.3, "surface_cell": {"a": 4.29, "b": 7.2, "gamma": 90.0}}}, "ground_state": {"method": "r²SCAN+rVV10", "program": "dft", "energy_above_hull_meV_per_atom": 48, "magnetic_order": "none"}, "notes_on_the_results": {"notes": ["The cut breaks 6.5 Hg–In (2.96 Å), 6.5 In–Se (2.96 Å) and 6.5 In–Te (3.11 to 3.13 Å) bonds per nm², for the two new faces together.", "Another cut of this face gives 0.5 J/m², as the mean of its two sides.", "Another cut of this face gives 0.55 J/m²."]}, "run_times": {"this_property": ["The learned potential PET-OMat, first guess at the structure, which DFT may not use (8 atoms): 12 s on 4 vCPUs (AMD EPYC).", "The learned potential PET-OMat, screening and relaxations of candidate slabs, 3 runs (at most 112 atoms): from 54 s (1 face) to 7.3 min (13 faces) on 16 vCPUs (AMD EPYC), summing to 9.2 min.", "r²SCAN+rVV10 relaxation in a fixed cell, 6 runs (cell with vacuum): from 63 s (24 atoms, 45 k-points, 6 steps) to 4.5 min (32 atoms, 30 k-points, 11 steps) on 16 vCPUs, summing to 14 min.", "r²SCAN+rVV10 relaxation in a fixed cell (16 atoms, 45 k-points, cell with vacuum, 6 steps): 4.3 min on 4 vCPUs (Intel Xeon Platinum 8124M).", "r²SCAN+rVV10 single point, 4 runs: from 40 s (8 atoms, 1,040 k-points) to 3.7 min (24 atoms, 91 k-points, cell with vacuum) on 4 vCPUs, summing to 6.8 min.", "r²SCAN+rVV10 single point, 8 runs: from 40 s (16 atoms, 560 k-points) to 3.0 min (48 atoms, 52 k-points, cell with vacuum) on 16 vCPUs, summing to 9.9 min.", "r²SCAN+rVV10 single point (32 atoms, 56 k-points, cell with vacuum): 5 s on one H100 GPU.", "Together these used 9.6 vCPU-hours and 5 s of an H100.", "These runs were for 7 cuts of its faces together."]}}